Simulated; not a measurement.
{"formula": "TiPd3Al2", "space_group": "P4/mmm", "property": "a calculation that gave no result", "of": {"calculation": "magnetocrystalline anisotropy", "settings": {"functional": "r2SCAN", "self-consistent": false}}, "method": {"name": "magnetocrystalline anisotropy, for the crystal as relaxed in r²SCAN", "program": "dft"}, "notes": ["The remaining notes are on the crystal's structure and ground state.", "r²SCAN can give a metal moments that are too large, or that the real one lacks, and can choose the wrong order."], "caution": "The crystal's structure or ground state is in some doubt; see the notes after the results.", "structure": {"cell": {"a": 2.978, "c": 9.934}, "sites": [["Ti", "1a", 0, 0, 0], ["Pd", "1d", 0.5, 0.5, 0.5], ["Pd", "2h", 0.5, 0.5, 0.1886], ["Al", "2g", 0, 0, 0.3399]], "relaxed_in": "r²SCAN", "starting_structure": "a calculated one from the Alexandria database"}, "ground_state": {"method": "r²SCAN", "program": "dft", "energy_above_hull_meV_per_atom": 31, "magnetic_order": "antiferromagnetic", "kind_of_order_is_decided_in_this_method": false}, "notes_on_the_results": {"notes": ["The anisotropy is not settled, since the spins' response to spin–orbit coupling could not be solved.", "The remaining notes are on the crystal's structure and ground state.", "The magnetic order is undecided, since the lowest states are too close to rank with confidence."]}, "run_times": {"this_calculation": ["r²SCAN single point with force-theorem magnetic anisotropy (24 atoms, 169 k-points, spin-polarised): 97 s on 16 vCPUs (AMD EPYC).", "pymatgen, Ewald sums of magnetic dipoles: 1 s on 4 vCPUs (AMD EPYC).", "r²SCAN single point with force-theorem magnetic anisotropy, stopped by an error (24 atoms, 169 k-points, 1,352-point k-mesh for the non-self-consistent bands, spin-polarised): 6.0 min on 16 vCPUs (AMD EPYC).", "Together these used 2.0 vCPU-hours."]}}